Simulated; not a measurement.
{"formula": "LiCd4Ge5O14(OH)", "space_group": "P-1", "property": "band gap under pressure", "method": {"name": "r²SCAN, from cells of slightly less and more volume with the shape and atoms relaxed, at 0 K", "program": "dft", "known_error": "In our tests of r²SCAN on nine mostly stiff crystals without moments, the gap's dE/d ln V was on average 1.0 eV from the measured one and its dE/dP 7 meV per GPa, though a soft crystal's error per GPa can be many times that."}, "notes": ["The remaining notes are on the crystal's structure and ground state.", "The gap in r²SCAN is typically 20 to 30% too narrow, by our tests."], "values": {"gap_slope_with_pressure_meV_per_GPa": 19.9, "gap_slope_with_log_volume_eV": -1.72, "least_direct_gap_slope_with_log_volume_eV": -1.8, "hydrostatic_bulk_modulus_GPa": 86.5}, "structure": {"cell": {"a": 7.078, "b": 7.943, "c": 12.288, "alpha": 105.49, "beta": 93.08, "gamma": 94.44}, "sites": [["Li", "2i", 0.1766, 0.364, 0.4047], ["Cd", "2i", 0.225, 0.7561, 0.9808], ["Cd", "2i", 0.3156, 0.9634, 0.2646], ["Cd", "2i", 0.3673, 0.1824, 0.5568], ["Cd", "2i", 0.4458, 0.4037, 0.8504], ["Ge", "2i", 0.0708, 0.5259, 0.1743], ["Ge", "2i", 0.141, 0.7236, 0.4436], ["Ge", "2i", 0.2061, 0.9912, 0.7738], ["Ge", "2i", 0.2792, 0.1812, 0.0418], ["Ge", "2i", 0.3946, 0.6441, 0.6479], ["O", "2i", 0.0086, 0.0049, 0.3038], ["O", "2i", 0.0646, 0.208, 0.4957], ["O", "2i", 0.0805, 0.5448, 0.3216], ["O", "2i", 0.1035, 0.2977, 0.1192], ["O", "2i", 0.1444, 0.0662, 0.913], ["O", "2i", 0.1519, 0.4731, 0.8895], ["O", "2i", 0.235, 0.5885, 0.5245], ["O", "2i", 0.2449, 0.6756, 0.1506], ["O", "2i", 0.2724, 0.7765, 0.7597], ["O", "2i", 0.3162, 0.886, 0.4368], ["O", "2i", 0.3393, 0.0109, 0.0956], ["O", "2i", 0.3806, 0.1199, 0.7316], ["O", "2i", 0.4023, 0.2387, 0.3787], ["O", "2i", 0.4411, 0.4524, 0.6788], ["O", "2i", 0.4658, 0.3237, 0.0242], ["H", "2i", 0.0216, 0.0814, 0.3878]], "relaxed_in": "r²SCAN", "starting_structure": "a calculated one from the Materials Project"}, "ground_state": {"method": "r²SCAN", "program": "dft", "energy_above_hull_meV_per_atom": 1, "band_gap_eV": 2.57, "magnetic_order": "none"}, "notes_on_the_results": {"notes": ["With 2% less and more volume (steps of 0.02 in ln V), and the shape and atoms relaxed, the pressure changes by +1.79 and −1.67 GPa, which is a bulk modulus of 86.5 GPa. Each 1% of volume changes a by 0.37%, b by 0.32% and c by 0.40%, and the angles too.", "The r²SCAN gap changes by +32 meV when squeezed and by −37 meV when stretched, so dE/d ln V is −1.72 eV and dE/dP is 19.9 meV per GPa.", "The least direct gap changes by +35 meV when squeezed and by −37 meV when stretched, so its dE/d ln V is −1.80 eV and its dE/dP is 20.8 meV per GPa."]}, "run_times": {"this_property": ["r²SCAN relaxation in a fixed cell, 11 runs (52 atoms, 72 k-points): from 67 s (6 steps) to 4.0 min (7 steps) on 16 vCPUs, summing to 27 min.", "r²SCAN single point with band energies, 3 runs (52 atoms, 18 k-points, bands at 51 k-points): 19 to 53 s each on 16 vCPUs, summing to 2.0 min.", "Together these used 7.7 vCPU-hours."]}}